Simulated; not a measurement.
{"formula": "MnCu4Al", "space_group": "Cmmm", "property": "Bader charges", "method": {"name": "r²SCAN, with Bader's analysis of the density", "program": "our DFT code", "known_error": "In our tests on over 100 crystals, our DFT code's and VASP's mean charges of an element differed by 0.01 e in the median, and by about 0.3 e at most, in perchlorates, where our DFT code's match a calculation with all the electrons."}, "notes": ["A Bader charge is not an oxidation state: in a salt it's usually smaller, and in an alloy it also counts how the atoms share the space.", "Our own script averages the atoms' charges, and gives any maximum of the density on a bond between two like atoms of a non-metal or metalloid to those atoms.", "Electrons between the atoms, as in an electride, count as an atom's unless the density has a maximum there.", "The remaining notes are on the crystal's structure and ground state.", "r²SCAN can give a metal moments that are too large, or that the real one lacks, and can choose the wrong order."], "structure": {"cell": {"a": 4.251, "b": 8.22, "c": 4.248}, "sites": [["Mn", "2a", 0, 0, 0], ["Cu", "4i", 0, 0.3314, 0], ["Cu", "4j", 0, 0.1709, 0.5], ["Al", "2c", 0.5, 0, 0.5]], "relaxed_in": "r²SCAN", "starting_structure": "a calculated one from the Alexandria database"}, "values": {"mean_charges_e": {"Mn": 0.63, "Cu": -0.55, "Al": 1.56}, "mean_basin_volumes_Å3": {"Mn": 11.3, "Cu": 13.8, "Al": 7.6}}, "ground_state": {"method": "r²SCAN", "program": "our DFT code", "energy_above_hull_meV_per_atom": 14, "magnetic_order": "ferromagnetic"}, "run_times": {"this_property": ["Our DFT code, r²SCAN single point with Bader charges (6 atoms, 1,152 k-points, spin-polarised): 86 s on 4 vCPUs (AMD EPYC)."]}}